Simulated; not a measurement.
{"step": "CH2* → CH* + H*", "face": "NiSi(111)", "about": "Part of a network of reactions for the thermal atomic layer deposition of NiSi on itself. The slab was cut from the crystal at rev-vdW-DF2's lattice (a = 5.156, b = 3.364, c = 5.600 Å), and is 8.2 Å thick, with its lowest 57% of atoms held and Ni and Si outermost. In rev-vdW-DF2 it had the lowest surface energy, by only 1 to 3%, of 39 endings of 9 low-index faces that aren't polar, each in its smallest cell, at chemical potentials midway between those of the film's equilibria with its two neighbouring solids. In rev-vdW-DF2's tests of this slab with Cl, CO and an adatom, a finer k-mesh than the energies' moved an energy of adsorption by up to 0.01 eV (0.8%), a wider cell (where the site was the same) by 0.009 eV (0.7%), and more held layers by 0.03 eV (2.3%), where the percentages are of those energies' mean size.", "method": "Plane-wave PAW DFT in our DFT code. rev-vdW-DF2 made the structures and vibrations, from starts that learned potentials proposed, and r²SCAN+rVV10, optB88-vdW and RPBE are single points on those structures. optB88-vdW is close kin to rev-vdW-DF2, so their agreement shows little, and RPBE has no dispersion, so it binds large fragments too weakly. A star marks what is adsorbed. Each fragment is alone in its cell on a clean face, where a film that grows is crowded and rough. Energies are electronic, with no zero-point energy unless they say so. The slab is Ni42Si48, with its lowest 51 atoms held, in a cell of 1.16 nm² by 22.5 Å, with a dipole correction. Its k-mesh is 2×2 shifted for structures and 3×3 shifted for energies, which are extrapolated from a Gaussian smearing of 0.2 eV. Each energy had a search for lower electronic states. rev-vdW-DF2's also tested for a magnet, and the other methods have spin only where it found one. Wavenumbers are with the slab held still, so by the reduced mass the stretch of a bond to one of its atoms is too low, by up to about half where that atom is much the lighter. Reactants and products are each at their lowest found, and apart, from runs that aren't among those timed here. Atoms count as bonded within 1.22 times the sum of their covalent radii plus 0.1 Å, and hollows of different stacking aren't told apart.", "search": "The learned potential PET-MAD began 18 scans and 40 guesses with the bonds half made, and refined the lowest, which it also tried at 24 other places. Another learned potential climbed from 32 copies of the lowest tops. DFT tried 3 of the lowest paths, and a lower one may exist. Moves between sites and conformers are taken to be faster than the step. One calculator jumped between all these structures, which is the likely cause of any warning on its trajectory's energy.", "known_errors": ["Against 15 barriers of small molecules on Ru, Rh, Ir and NiAl, derived from measurements (three are those of functionals that match molecular beams, one of them RPBE), the mean absolute error was 0.41 eV (46% of the mean size) in rev-vdW-DF2, 0.50 (55%) in r²SCAN+rVV10, 0.35 (39%) in optB88-vdW and 0.16 (18%) in RPBE. On average rev-vdW-DF2 put the 7 from the gas 0.56 eV (77%) too low, the 5 splittings on the surface 0.29 eV (31%) too low and the 3 recombinations 0.28 eV (22%) too high. In rev-vdW-DF2, 29 differences between them of over 0.2 eV (0.87 on average) were 58% off, and 86% had the right sign. So rev-vdW-DF2 missed our pass mark (0.2 eV and 25%, with differences under 50% off and 85% right in sign). RPBE met it. Trends between faces are barely tested. No measured case had a halogen, a precursor or a large ligand, or was on Mo or a silicide.", "A random 162 steps were searched again on PET-MAD alone, about three times as hard and from another seed. In rev-vdW-DF2 its top was over 0.1 eV lower (about 14% of a typical barrier) in 24, and that much higher in 11. Only 10 of the lower ones were converged saddles that lead to the products, and those were at most 0.5 eV lower.", "As a test of the program alone, VASP made r²SCAN+rVV10 single points on the same structures for 1099 steps of smaller fragments without spin. Its barriers differed from our DFT code's by a mean 0.004 eV (0.6% of their mean size), and by at most 0.03."], "outcome": "The top is a saddle that was converged on DFT's forces, with a negative curvature along its mode. DFT relaxations from its two sides gave the structures before and after it. Those could stop at 0.05 eV/Å, so either may be a shelf and no true minimum.", "top_above_the_reactants_eV": {"rev-vdW-DF2": 1.29, "r²SCAN+rVV10": 1.37, "optB88-vdW": 1.3, "RPBE": 1.31, "range": "0.08 eV, 6% of their mean size (0.08 eV without RPBE)"}, "reaction_energy_eV": {"rev-vdW-DF2": 0.02, "r²SCAN+rVV10": -0.02, "optB88-vdW": 0.04, "RPBE": 0.05, "range": "0.07 eV, of values near zero (0.06 eV without RPBE)", "signs": "too near zero to tell"}, "rates": {"about": "By transition-state theory, at kT/h over the highest in free energy of the top and the two sides, with no tunnelling, diffusion or count of equivalent paths. Where two fragments meet, a constant is per site, and is to be multiplied by both coverages. The adsorbate's atoms vibrate harmonically on a rigid slab, with imaginary modes and those under 50 cm⁻¹ raised to that, which understates the entropy of what is loosely bound.", "°C": [200, 300, 400], "forward": {"rev-vdW-DF2_zero_point_change_to_the_top_eV": -0.18, "rev-vdW-DF2_prefactor_over_the_top_at_300_°C_per_s": "1.0e+13", "log10_rate_constant_per_s": {"rev-vdW-DF2": [1.1, 3.2, 4.7], "r²SCAN+rVV10": [0.2, 2.5, 4.1], "optB88-vdW": [1.0, 3.1, 4.7], "RPBE": [0.8, 3.0, 4.6], "range": [0.9, 0.7, 0.6], "range_without_RPBE": [0.9, 0.7, 0.6]}}, "backward": {"rev-vdW-DF2_zero_point_change_to_the_top_eV": -0.07, "rev-vdW-DF2_prefactor_over_the_top_at_300_°C_per_s": "8.8e+12", "log10_rate_constant_per_s": {"rev-vdW-DF2": [0.1, 2.4, 4.0], "r²SCAN+rVV10": [-1.3, 1.2, 3.0], "optB88-vdW": [0.1, 2.4, 4.0], "RPBE": [0.2, 2.5, 4.1], "range": [1.5, 1.3, 1.1], "range_without_RPBE": [1.4, 1.2, 1.0]}}}, "in_rev-vdW-DF2": {"apart": {"CH2*": "C to 2 Si", "CH*": "C to 1 Ni and 3 Si", "H*": "H to 1 Si"}, "along_the_path": {"before": {"eV_against_the_top_on_the_structures_mesh": -1.31, "parting_C1–H2_Å": 1.1, "bonded": "C to 2 Si"}, "top": {"eV_against_the_top_on_the_structures_mesh": 0.0, "parting_C1–H2_Å": 1.76, "bonded": "C to 2 Si; H to 1 Si"}, "after": {"eV_against_the_top_on_the_structures_mesh": -1.21, "parting_C1–H2_Å": 4.02, "bonded": "C to 1 Ni and 3 Si; H to 1 Si"}}, "at_the_top": {"bonds_to_the_slab_Å": {"C1–Si(s)": [1.84, 1.87], "H2–Si(s)": [1.64]}, "own_bonds_Å": {"C1–H3": 1.1}, "bader_charge_e": -1.79, "bader_charges_e": {"C1": -1.52, "H2": -0.35, "H3": 0.07}, "work_function_eV": {"clean": 4.92, "with_it": 4.79}, "largest_move_of_a_slab_atom_Å": 0.25, "wavenumbers_cm-1": "1082i 273 550 606 631 699 857 1372 3042", "structure_Å": "C1 0.00 0.00 0.97; H2 1.37 1.08 1.23; H3 -0.40 -0.20 1.97; Si(s) -0.79 1.07 -0.30; Si(s) 0.93 -1.14 -0.19; Si(s) 2.35 1.64 0.03"}}, "run_times": ["a search for a fragment's poses with the learned potential PET-MAD (93 atoms): 154 s on 16 vCPUs (AMD EPYC).", "a search for a step's saddles with the learned potential PET-MAD (93 atoms): 749 s on 16 vCPUs (AMD EPYC).", "rev-vdW-DF2 search for a saddle and its ends in our DFT code, with the learned potential PET-MAD choosing the steps (93 atoms): 1,097 s on 16 vCPUs (AMD EPYC).", "rev-vdW-DF2 relaxation of a slab in our DFT code (90 atoms): 40 s on 16 vCPUs (AMD EPYC).", "rev-vdW-DF2 single point on a slab in our DFT code, with a search for lower electronic states, 3 runs (90 to 93 atoms): 17 to 251 s each on 16 vCPUs (AMD EPYC).", "r²SCAN+rVV10 single point on a slab in our DFT code, with a search for lower electronic states, 2 runs (90 to 93 atoms): 106 to 158 s each on 16 vCPUs (AMD EPYC).", "optB88-vdW single point on a slab in our DFT code, with a search for lower electronic states, 2 runs (90 to 93 atoms): 37 to 58 s each on 16 vCPUs (AMD EPYC).", "RPBE single point on a slab in our DFT code, with a search for lower electronic states, 2 runs (90 to 93 atoms): 27 to 52 s each on 16 vCPUs (AMD EPYC).", "searches for saddles and their ends with a learned potential, and not DFT (93 atoms): 15 s on one shared H100.", "rev-vdW-DF2 force constants of an adsorbate by finite differences in our DFT code (93 atoms): 265 s on 16 vCPUs (AMD EPYC)."]}